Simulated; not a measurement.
{"formula": "NiTc2O8", "space_group": "P-3m1", "property": "relaxed structure and formation energy", "method": {"name": "r²SCAN+U+rVV10 (U = 2.4 eV on Ni)", "program": "dft", "known_error": "On oxides and halides with a U in our tests, it missed measured formation enthalpies by 0.03 eV per atom and volumes by 2% on average. Its competing phases and elements may have used any of our builds. Put on one zero, their energies agreed within 0.13 meV per atom in nine of ten, but about one magnetic run in fifty ended in another state."}, "notes": ["A learned potential took the relaxation's first steps, and DFT finished it. No distortion of lower symmetry was looked for, except any that an order of spins or orbitals brings, so the crystal may be unstable against one.", "The hull is built from a list of measured and predicted phases of these elements, in the same method. Most of those were relaxed by a learned potential and then loosely by DFT, which in a few left the potential's cell as it was.", "The energies of the metals with a U, and of O₂, F₂ and Cl₂, each have a shift that is fitted to measured formation enthalpies.", "The density takes Tc's mass number as 98.", "A label such as O1 counts that element's sites, in the structure's order.", "The formation energy is relative to Ni's fitted energy, hcp Tc and O₂'s fitted energy.", "Technetium has no stable isotope, so this crystal is radioactive.", "In our tests on oxides of divalent Mn or Ni, the gap in r²SCAN with a U was mostly too narrow, by up to 1.8 eV.", "r²SCAN+U+rVV10 can choose the wrong magnetic order, or give one to a crystal that really has none."], "caution": "Some of these results are doubtful; see the notes after them.", "values": {"formation_energy_eV_per_atom": -1.485, "energy_above_hull_meV_per_atom": 0, "band_gap_eV": 3.36, "gap_is_direct": false, "least_direct_gap_eV": 3.39, "density_g_per_cm3": 3.88, "volume_Å3_per_atom": 14.88, "magnetic_order": "ferromagnetic", "kind_of_order_is_decided_in_this_method": false, "net_moment_μB_per_formula_unit": 2.0, "dimensions_of_bonding": 2, "is_polar": false, "nearest_neighbours_Å": {"Tc–O": 1.69, "Ni–O": 2.0}, "neighbours": {"Ni": "6 O at 2.00 Å [NiO₆ octahedron]", "Tc": "4 O (1 at 1.69 and 3 at 1.72 Å) [TcO₄ tetrahedron]", "O1": "1 Tc at 1.69 Å", "O2": "1 Tc at 1.72 Å and 1 Ni at 2.00 Å (Tc–O–Ni 164°)"}, "shortest_distances_of_other_pairs_Å": {"Ni–Tc": 3.68}, "lowest_mixture_of_other_formulas": [{"formula": "Tc2O7", "space_group": "Pbca", "share_of_atoms": 0.818, "formation_energy_eV_per_atom": -1.428, "structure_is_from": "the Materials Project"}, {"formula": "NiO", "space_group": "Fm-3m", "share_of_atoms": 0.182, "formation_energy_eV_per_atom": -1.23, "structure_is_from": "the Materials Project"}], "energy_above_that_mixture_meV_per_atom": -92}, "structure": {"cell": {"a": 5.638, "c": 5.945}, "sites": [["Ni", "1a", 0, 0, 0], ["Tc", "2d", "1/3", "2/3", 0.2897], ["O", "2d", "1/3", "2/3", 0.5743], ["O", "6i", 0.1672, 0.8328, 0.1952]], "relaxed_in": "r²SCAN+U+rVV10 (U = 2.4 eV on Ni)", "before_relaxation": {"source": "a guess, made by putting other elements into another crystal's structure, and relaxing or resizing it with learned potentials", "space_group": "P-3", "cell": {"a": 5.574, "c": 6.518}, "sites": [["Ni", "1a", 0, 0, 0], ["Tc", "2d", "1/3", "2/3", 0.2698], ["O", "2d", "1/3", "2/3", 0.5287], ["O", "6g", 0.1522, 0.3332, 0.1801]]}}, "notes_on_the_results": {"notes": ["The crystal's relaxation began in space group P-3 with 11 atoms in the primitive cell, and ended within 0.03 Å of the higher symmetry of space group P-3m1.", "Through its 6 O, Ni shares corners with 6 Tc. Through its 4 O, Tc shares corners with 3 Ni.", "The strongest bonds, judged by their lengths, form layers, and the shortest contact between those is O–O at 3.13 Å.", "Another structure of this formula, one built by analogy with a form of NiRe₂O₈, in space group P-3, is level with the crystal, and has nearly the same volume.", "The magnetic order is undecided, since the lowest states are too close to rank with confidence.", "Occupations of the d shells' natural orbitals, out of 1 for each spin, with U = 2.4 eV on Ni: Ni, majority 0.99 × 3, 0.98 × 2 and minority 0.99 × 3, 0.13 × 2.", "The band gap runs from the top of the valence bands at L in the minority spin to the bottom of the conduction bands at L in the other. The least direct gap within one spin lies at L."]}, "run_times": {"relaxation_and_ground_state": ["The learned potential PET-OMat, first guess at the structure, which DFT may not use (11 atoms): 12 s on 4 vCPUs (AMD EPYC).", "r²SCAN+U+rVV10 single point, 3 runs (11 atoms, 4×4×4 k-mesh): from 7 s (light settings) to 10 s (spin-polarised, light settings) on 4 vCPUs (Intel Xeon), summing to 27 s.", "r²SCAN+U+rVV10 single point, 8 runs (spin-polarised, light settings): from 5 s (11 atoms, 144 k-points) to 23 s (44 atoms, 16 k-points) on 16 vCPUs (Intel Xeon), summing to 1.8 min.", "r²SCAN+U+rVV10 relaxation, 8 runs (spin-polarised): from 6 s (11 atoms, 4×4×4 k-mesh, 2 steps) to 31 s (22 atoms, 32 k-points, 8 steps) on 16 vCPUs (Intel Xeon), summing to 1.9 min.", "r²SCAN+U+rVV10 single point with band energies, 2 runs (11 atoms, 392 k-points, spin-polarised): 20 s (bands at 89 k-points) and 27 s (bands at 53 k-points) on 16 vCPUs (Intel Xeon).", "Together these used 75 vCPU-minutes."]}}